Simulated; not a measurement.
{"formula": "Li2AlVO4", "space_group": "P-1", "property": "relaxed structure and formation energy", "method": {"name": "r²SCAN+U (U = 1 eV on V)", "program": "dft", "known_error": "On oxides and halides with a U in our tests, it missed measured formation enthalpies by 0.03 eV per atom and volumes by 1% on average. Its competing phases and elements may have used any of our builds. Put on one zero, their energies agreed within 0.13 meV per atom in nine of ten, but about one magnetic run in fifty ended in another state."}, "notes": ["A learned potential took the relaxation's first steps, and DFT finished it. No distortion of lower symmetry was looked for, except any that an order of spins or orbitals brings, so the crystal may be unstable against one.", "The hull is built from a list of measured and predicted phases of these elements, in the same method. Most of those were relaxed by a learned potential and then loosely by DFT, which in a few left the potential's cell as it was.", "The energies of the metals with a U, and of O₂, F₂ and Cl₂, each have a shift that is fitted to measured formation enthalpies.", "A label such as Li1 counts that element's sites, in the structure's order.", "The formation energy is relative to bcc Li, fcc Al, V's fitted energy and O₂'s fitted energy.", "Its gap is called direct or indirect in the zone of the magnetic cell, which is twice as large as the crystal's primitive cell and folds its bands.", "In our tests on oxides, the gap in r²SCAN with a U missed measured ones by 0.5 eV on average, and was about as often too wide as too narrow.", "r²SCAN+U can choose the wrong magnetic order, or give one to a crystal that really has none."], "caution": "Some of these results are doubtful; see the notes after them.", "values": {"formation_energy_eV_per_atom": -2.743, "energy_above_hull_meV_per_atom": 19, "band_gap_eV": 1.42, "gap_is_direct": false, "least_direct_gap_eV": 1.49, "density_g_per_cm3": 3.79, "volume_Å3_per_atom": 8.54, "magnetic_order": "antiferromagnetic", "kind_of_order_is_decided_in_this_method": true, "net_moment_μB_per_formula_unit": 0.0, "dimensions_of_bonding": 3, "is_polar": false, "nearest_neighbours_Å": {"Al–O": 1.91, "V–O": 1.99, "Li–O": 2.04}, "neighbours": {"Li1 and Li2": "6 O at 2.04 to 2.31 Å [LiO₆ octahedron, uneven bonds, angles 83 to 97°]", "Li3": "6 O at 2.08 to 2.17 Å [LiO₆ octahedron, angles 83 to 98°]", "Al1 and Al2": "6 O at 1.91 to 1.94 Å [AlO₆ octahedron, angles 84 to 95°]", "V1 and V2": "6 O at 1.99 to 2.06 Å [VO₆ octahedron, angles 82 to 97°]", "O1, O2 and O3": "2 Al at 1.91 to 1.92 Å, 1 V at 2.01 to 2.06 Å and 3 Li at 2.05 to 2.17 Å", "O4, O5 and O6": "1 Al at 1.93 to 1.94 Å, 2 V at 1.99 to 2.04 Å and 3 Li at 2.04 to 2.31 Å"}, "shortest_distances_of_other_pairs_Å": {"Li–Li": 2.77, "Al–Al": 2.83, "V–V": 2.84, "Li–Al": 2.85, "Al–V": 2.88, "Li–V": 2.9}, "lowest_mixture_of_other_formulas": [{"formula": "LiAlO2", "space_group": "R-3m", "share_of_atoms": 0.5, "formation_energy_eV_per_atom": -3.042, "structure_is_from": "the Materials Project"}, {"formula": "LiVO2", "space_group": "R-3m", "share_of_atoms": 0.5, "formation_energy_eV_per_atom": -2.481, "structure_is_from": "the Materials Project"}], "energy_above_that_mixture_meV_per_atom": 19}, "structure": {"cell": {"a": 5.025, "b": 5.803, "c": 7.549, "alpha": 79.53, "beta": 71.53, "gamma": 89.58}, "sites": [["Li", "2i", 0.4964, 0.2367, 0.007], ["Li", "2i", 0.4988, 0.5984, 0.6663], ["Li", "2i", 0.5012, 0.0805, 0.6679], ["Al", "1a", 0, 0, 0], ["Al", "2i", 0.0035, 0.8405, 0.6672], ["V", "1c", 0, 0.5, 0], ["V", "2i", 0.0012, 0.6633, 0.3354], ["O", "2i", 0.215, 0.1155, 0.5028], ["O", "2i", 0.2178, 0.9633, 0.1689], ["O", "2i", 0.2207, 0.8051, 0.8358], ["O", "2i", 0.2216, 0.2794, 0.8447], ["O", "2i", 0.222, 0.4392, 0.1803], ["O", "2i", 0.2295, 0.636, 0.5116]], "relaxed_in": "r²SCAN+U (U = 1 eV on V)", "before_relaxation": {"source": "a calculated one from the Materials Project", "space_group": "P-1", "cell": {"a": 5.109, "b": 5.883, "c": 7.668, "alpha": 79.38, "beta": 71.57, "gamma": 89.73}, "sites": [["Li", "2i", 0.4974, 0.2388, 0.0053], ["Li", "2i", 0.4985, 0.597, 0.6673], ["Li", "2i", 0.4998, 0.0795, 0.6669], ["Al", "1a", 0, 0, 0], ["Al", "2i", 0.0021, 0.8402, 0.6676], ["V", "1c", 0, 0.5, 0], ["V", "2i", 0.0011, 0.6649, 0.3353], ["O", "2i", 0.2149, 0.1143, 0.5021], ["O", "2i", 0.2168, 0.9637, 0.1688], ["O", "2i", 0.2185, 0.8062, 0.836], ["O", "2i", 0.222, 0.2795, 0.8447], ["O", "2i", 0.2228, 0.4392, 0.1799], ["O", "2i", 0.2273, 0.6356, 0.513]]}}, "notes_on_the_results": {"notes": ["Through its 6 O, Li1 shares edges with 6 Li, 3 Al and 3 V, and corners with 3 Al and 3 V. Through its 6 O, Li2 shares edges with 6 Li, 2 Al and 4 V, and corners with 4 Al and 2 V. Through its 6 O, Li3 shares edges with 6 Li, 4 Al and 2 V, and corners with 2 Al and 4 V. Through its 6 O, each Al shares edges with 6 Li, 2 Al and 4 V, and corners with 6 Li. Through its 6 O, each V shares edges with 6 Li, 4 Al and 2 V, and corners with 6 Li.", "Another structure of this formula, one from the Materials Project in space group Pc, lies 84 meV per atom above the crystal.", "Occupations of the d shells' natural orbitals, out of 1 for each spin, with U = 1 eV on V: V1, majority 0.99, 0.97, 0.28, 0.24, 0.18 and minority 0.23, 0.21, 0.11, 0.08, 0.07; V2, majority 0.99, 0.96, 0.27, 0.25, 0.14 and minority 0.23, 0.22, 0.11, 0.09, 0.08.", "The electrons with a U may settle in several states, and this is the lowest that a search found in this cell."]}, "run_times": {"relaxation_and_ground_state": ["The learned potential PET-OMat, first guess at the structure, which DFT may not use (24 atoms): 7 s on 4 vCPUs (AMD EPYC).", "r²SCAN+U single point, 4 runs: from 13 s (24 atoms, 48 k-points, light settings) to 1.8 min (24 atoms, 240 k-points, spin-polarised) on 4 vCPUs, summing to 2.9 min.", "r²SCAN+U single point, 22 runs (spin-polarised): from 9 s (24 atoms, 48 k-points, light settings) to 42 s (48 atoms, 120 k-points) on 16 vCPUs, summing to 7.1 min.", "r²SCAN+U single point, 2 runs (spin-polarised): 3 s (48 atoms, 18 k-points, light settings) and 4 s (24 atoms, 216 k-points) on one H100 GPU.", "r²SCAN+U search for the lowest filling of the orbitals (24 atoms, 12 k-points, spin-polarised, light settings): 6.7 min on 4 vCPUs (Intel Xeon Platinum 8259CL).", "r²SCAN+U search for the lowest filling of the orbitals (48 atoms, 8 k-points, spin-polarised, light settings): 3 s on one H100 GPU.", "r²SCAN+U relaxation (24 atoms, 48 k-points, spin-polarised, 6 steps): 5 s on one H100 GPU.", "r²SCAN+U relaxation, 2 runs (spin-polarised): 49 s (48 atoms, 3×3×3 k-mesh, 10 steps) and 77 s (24 atoms, 48 k-points, 9 steps) on 16 vCPUs.", "r²SCAN+U single point with band energies, 2 runs (48 atoms, 120 k-points, spin-polarised): 78 s (bands at 59 k-points) and 1.7 min (bands at 126 k-points) on 16 vCPUs.", "Together these used 3.9 vCPU-hours and 16 s of an H100."]}}